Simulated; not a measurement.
{"property": "energy of a planar fault", "host": "TiAl", "host_structure": "L1₀", "fault": "superlattice extrinsic stacking fault on (1 1 1), with a shift of 1/6[1 1 -2] on each of two neighbouring planes", "series": ["The superlattice extrinsic stacking fault on (1 1 1), with a shift of 1/6[1 1 -2] on each of two neighbouring planes in L1₀ crystals", "Planar faults in L1₀ TiAl"], "definition": "The energy is the excess over the perfect crystal, for each unit of the fault's area.", "method": "r²SCAN, with plane waves and PAW, in a periodic cell of 20 atoms with no vacuum, and one fault in its 23 Å. The learned potential PET-MAD relaxed 4 shaken starts, and 4 in cells doubled in the plane. r²SCAN relaxed the ideal structure, the potential's lowest and a shake of the best, with the atoms and the cell's third vector free. No atom was added or removed. The plane waves faded out smoothly about a cutoff of 360 eV, with Gaussian smearing of 0.2 eV, and energies are taken to zero width. It was relaxed on 15×8×2 k-points, and its energy is on 29×17×4. The DFT code's search for lower electronic states ran on each final structure, and included magnetic ones. PBEsol, RPBE and LDA repeated it as single points on r²SCAN's structures, at 330, 330 and 330 eV. The structures were scaled by 0.994 for PBEsol, 1.012 for RPBE and 0.984 for LDA, which brings the pure host to that functional's own volume. There is no spin–orbit coupling, and no vibration or temperature. Neighbours are listed out to 3.43 Å, or to 1.22 times the nearest one's distance if that is more.", "known_errors": "This method missed its check against measurements. On 15 faults in eight ordered metals the median error was 41% (57 mJ/m²), 13 were too high, seven of them twofold or more, and only 52 of 75 pairs were in the right order. Cells half as long again moved 14 faults' energies by 1.2 mJ/m² (0.5%) on average, and at most by 9 (2.5%). A search with about three times the starts changed none of 19 boundaries drawn at random. A metal's expansion is an estimate, corrected by the finer mesh's stress and a guessed stiffness, and can differ by 0.05 Å from its relaxed structure's.", "fault_energy_mJ_per_m2": {"r2SCAN": 182, "PBEsol": 145, "RPBE": 152, "LDA": 145}, "agreement": "The methods agree on the sign. They span 37, or 24% of their mean size.", "at_the_fault_r2SCAN": {"energy_for_each_cell_of_the_plane_meV": 157.6, "area_of_that_cell_ang2": 13.9, "on_the_coarser_mesh_mJ_per_m2": 180, "expansion_along_the_normal_ang": -0.02, "nearest_inequivalent_atoms": [{"element": "Ti", "height_ang": -4.64, "neighbours_ang": "1 Ti at 2.786, 3 Ti at 2.811, 2 Al at 2.831, 4 Al at 2.843, 2 Al at 2.856", "bader_charge_e": 0.74}, {"element": "Al", "height_ang": -4.6, "neighbours_ang": "1 Al at 2.778, 2 Al at 2.812, 1 Al at 2.834, 6 Ti at 2.843, 2 Ti at 2.851", "bader_charge_e": -0.68}, {"element": "Al", "height_ang": -2.31, "neighbours_ang": "1 Al at 2.778, 3 Al at 2.811, 2 Ti at 2.820, 2 Ti at 2.848, 2 Ti at 2.856, 2 Ti at 2.866", "bader_charge_e": -0.84}, {"element": "Ti", "height_ang": -2.3, "neighbours_ang": "1 Ti at 2.781, 3 Ti at 2.811, 2 Al at 2.820, 4 Al at 2.843, 2 Al at 2.866", "bader_charge_e": 0.75}, {"element": "Ti", "height_ang": 0.0, "neighbours_ang": "2 Ti at 2.781, 2 Ti at 2.812, 4 Al at 2.843, 4 Al at 2.848", "bader_charge_e": 0.71}, {"element": "Al", "height_ang": 0.0, "neighbours_ang": "4 Al at 2.810, 8 Ti at 2.843", "bader_charge_e": -0.62}]}, "starts_on_the_coarser_mesh_r2SCAN": [{"start": "the ideal structure", "atoms": 20, "energy_mJ_per_m2": 180, "sideways_move_from_the_ideal_ang": 0.15, "ended": "as the one given"}, {"start": "the potential's lowest", "atoms": 20, "energy_mJ_per_m2": 181, "sideways_move_from_the_ideal_ang": 0.14}, {"start": "a shake of the best", "atoms": 20, "energy_mJ_per_m2": 180, "sideways_move_from_the_ideal_ang": 0.15}], "perfect_crystal_r2SCAN": {"space_group": "P4/mmm (123)", "unstrained_cell_to_which_the_indices_refer": {"a_ang": 3.977, "b_ang": 3.977, "c_ang": 4.062, "alpha": 90.0, "beta": 90.0, "gamma": 90.0}, "bulk_modulus_at_fixed_shape_and_sites_GPa": 121, "atoms": [{"element": "Ti", "neighbours_ang": "4 Ti at 2.812, 8 Al at 2.843", "bader_charge_e": 0.76}, {"element": "Al", "neighbours_ang": "4 Al at 2.812, 8 Ti at 2.843", "bader_charge_e": -0.76}]}, "structure_r2SCAN": {"space_group": "P2/m (10)", "cell_ang": [[2.812, 0.0, 0.0], [0.0, 4.941, 0.0], [0.0, 0.31, 23.102]], "atoms_ang": ["Ti 0.000 3.421 1.165", "Al 1.406 0.955 1.170", "Ti 0.000 1.836 3.489", "Al 1.406 4.304 3.471", "Ti 0.000 0.234 5.769", "Al 1.406 2.705 5.811", "Ti 0.000 3.616 8.107", "Al 1.406 1.119 8.092", "Ti 0.000 0.239 10.406", "Al 1.406 2.709 10.406", "Ti 0.000 1.803 12.706", "Al 1.406 4.300 12.721", "Ti 0.000 0.244 15.044", "Al 1.406 2.713 15.002", "Ti 0.000 3.583 17.324", "Al 1.406 1.114 17.342", "Ti 0.000 1.997 19.648", "Al 1.406 4.464 19.643", "Ti 0.000 0.394 21.957", "Al 1.406 2.864 21.957"]}, "notes_on_the_results": {"doubts": ["For 1 of the structures r²SCAN's search found a state with moments on most atoms of an element, of up to 0.6 μB, and up to 2.9 meV an atom lower. The host isn't a magnet, so that was taken as the functional's error, and the state without spin is given."]}, "run_times": ["r²SCAN relaxation of the perfect crystal, in the DFT code (2 atoms): 26 s on 8 vCPUs (AMD EPYC).", "a search of a boundary's structures on the learned potential PET-MAD (20 atoms): 33 s on 16 vCPUs (Intel Xeon).", "r²SCAN relaxation of a fault, with single points of it and of the perfect crystal, in the DFT code (20 atoms): 1,569 s on 16 vCPUs (AMD EPYC).", "PBEsol search for the perfect crystal's volume, in the DFT code (2 atoms): 9 s on 8 vCPUs (AMD EPYC).", "PBEsol single points on r²SCAN's structures, in the DFT code (20 atoms): 97 s on 16 vCPUs (AMD EPYC).", "RPBE search for the perfect crystal's volume, in the DFT code (2 atoms): 12 s on 8 vCPUs (AMD EPYC).", "RPBE single points on r²SCAN's structures, in the DFT code (20 atoms): 132 s on 16 vCPUs (AMD EPYC).", "LDA search for the perfect crystal's volume, in the DFT code (2 atoms): 6 s on 8 vCPUs (AMD EPYC).", "LDA single points on r²SCAN's structures, in the DFT code (20 atoms): 109 s on 16 vCPUs (AMD EPYC)."]}